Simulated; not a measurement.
{"series": "CCCHCHCO*, on the clean faces of conductors", "what_changes": "the face", "about": "These values are gathered from the members' own records, and the series may have further members that aren't given here. A pair of members is compared in the methods that have both. The methods disagree on it if two put it in opposite orders, each by more than any stated margin, and it's otherwise too close to tell if one is within that margin. Signs are counted likewise. A percentage is null where the mean size is within the margin. Agreement between methods doesn't show that they're right.", "quantities": [{"quantity": "the energy of 5 CH4(g) + H2O(g) → CCCHCHCO* + 10 H2(g), in eV", "methods_and_checks": ["Plane-wave PAW DFT. rev-vdW-DF2 made the structures and vibrations, from starts that learned potentials proposed, and r²SCAN+rVV10, optB88-vdW and RPBE are single points on those structures. optB88-vdW is close kin to rev-vdW-DF2, so their agreement shows little, and RPBE has no dispersion, so it binds large fragments too weakly. A star marks what is adsorbed. Each fragment is alone in its cell on a clean face, where a film that grows is crowded and rough. Energies are electronic, with no zero-point energy unless they say so. Against 9 binding energies of H, O and small molecules on Ru, Rh and Ir, derived from measurements, the mean absolute error was 0.33 eV (29% of the mean size) in rev-vdW-DF2, 0.49 (43%) in r²SCAN+rVV10, 0.33 (29%) in optB88-vdW and 0.29 (25%) in RPBE. In rev-vdW-DF2, all of them were too strong. RPBE's error is mostly that of NH₃ and two alkanes, which it binds too weakly or not at all. In rev-vdW-DF2, 7 differences between them of over 0.2 eV (0.61 on average) were 25% off, and 100% had the right sign. So rev-vdW-DF2 missed our pass mark (0.2 eV and 25%, with differences under 50% off and 85% right in sign). Trends between faces are barely tested. No measured case had a halogen, a precursor or a large ligand, or was on Mo or a compound."], "members": [{"member": "Ir(100)", "rev-vdW-DF2": 4.98, "r²SCAN+rVV10": 5.53, "optB88-vdW": 5.08, "RPBE": 6.84}, {"member": "Rh(100)", "rev-vdW-DF2": 4.97, "r²SCAN+rVV10": 5.39, "optB88-vdW": 5.09, "RPBE": 7.12}], "agreement": {"margin": 0.05, "all methods but RPBE": {"on_each_member's_sign": {"agree": 2, "disagree": 0}, "on_each_pair's_order": {"agree": 0, "disagree": 0, "too_close_to_tell": 1}}, "all methods": {"on_each_member's_sign": {"agree": 2, "disagree": 0}, "on_each_pair's_order": {"agree": 0, "disagree": 1}}, "r²SCAN+rVV10 against rev-vdW-DF2": {"on_each_member's_sign": {"agree": 2, "disagree": 0}, "on_each_pair's_order": {"agree": 0, "disagree": 0, "too_close_to_tell": 1}, "mean_difference": 0.485, "mean_absolute_difference_as_percent_of_the_mean_size": 9.7, "mean_absolute_difference_in_changes_between_members_as_percent_of_their_mean_size": null}, "optB88-vdW against rev-vdW-DF2": {"on_each_member's_sign": {"agree": 2, "disagree": 0}, "on_each_pair's_order": {"agree": 0, "disagree": 0, "too_close_to_tell": 1}, "mean_difference": 0.11, "mean_absolute_difference_as_percent_of_the_mean_size": 2.2, "mean_absolute_difference_in_changes_between_members_as_percent_of_their_mean_size": null}, "RPBE against rev-vdW-DF2": {"on_each_member's_sign": {"agree": 2, "disagree": 0}, "on_each_pair's_order": {"agree": 0, "disagree": 0, "too_close_to_tell": 1}, "mean_difference": 2.0, "mean_absolute_difference_as_percent_of_the_mean_size": 40.3, "mean_absolute_difference_in_changes_between_members_as_percent_of_their_mean_size": null}}}]}